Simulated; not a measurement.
{"formula": "C4H7NO4", "space_group": "P2_1", "property": "lattice thermal conductivity", "of": {"temperature_K": 600}, "method": {"name": "the phonons' Boltzmann equation with three-phonon, four-phonon and isotope scattering, and wave-like tunnelling between branches, on forces from r²SCAN+rVV10", "program": "The DFT code, phono3py 4.13 and FourPhonon 1.3, with our own scripts for the force constants", "known_error": "In our tests near 300 K, some in PBEsol, crystals that were too anharmonic for this method or had imaginary modes came out at 0.3 to 4 times the measured value."}, "notes": ["An element's sites are numbered in the order in which the structure lists them.", "Wavevectors q are in the reciprocal axes of the conventional cell.", "The remaining notes are on the crystal's structure and ground state.", "In a crystal of molecules, the gap in r²SCAN+rVV10 was typically 35 to 45% narrower than by G₀W₀ in our tests."], "caution": "Some of these results are doubtful; see the notes after them.", "values": {"conductivity_W_per_m_K": null}, "structure": {"cell": {"a": 5.058, "b": 6.781, "c": 7.541, "beta": 101.73}, "sites": [["C", "2a", 0.0626, 0, 0.4773], ["C", "2a", 0.1338, 0.038, 0.2922], ["C", "2a", 0.2212, 0.8432, 0.2203], ["C", "2a", 0.3043, 0.8626, 0.0403], ["H", "2a", 0.042, 0.5963, 0.8005], ["H", "2a", 0.0476, 0.7441, 0.201], ["H", "2a", 0.1827, 0.9579, 0.7924], ["H", "2a", 0.3065, 0.3091, 0.3813], ["H", "2a", 0.3884, 0.7771, 0.3154], ["H", "2a", 0.3862, 0.2357, 0.1869], ["H", "2a", 0.467, 0.6246, 0.6189], ["O", "2a", 0.1164, 0.9392, 0.9129], ["O", "2a", 0.1823, 0.477, 0.5189], ["O", "2a", 0.2574, 0.9876, 0.6104], ["O", "2a", 0.4741, 0.308, 0.9824], ["N", "2a", 0.3541, 0.186, 0.3113]], "relaxed_in": "r²SCAN+rVV10", "starting_structure": "a measured one from the Crystallography Open Database"}, "ground_state": {"method": "r²SCAN+rVV10", "program": "dft", "energy_above_hull_meV_per_atom": 109, "magnetic_order": "none"}, "notes_on_the_results": {"notes": ["The conductivity isn't settled, since the calculation gives its phonons a mean width of 30.2% of their frequencies, counting none as over 100%, which is too wide for the method, whose limit is 8%. That width may be the method's error, since the crystal has stiff bonds, with phonons up to 3179 cm⁻¹, and where such bonds swing, as in a molecular ion, this method can overstate four-phonon scattering. Without four-phonon scattering, whose calculated rates are unsure once they are so high, the mean width would be 4.8%. The fitted force constants give no imaginary phonon.", "Much of the heat would pass by tunnelling between modes, which this method overestimates in a crystal of weakly bound layers, chains or molecules. The solution itself came to 2.28 W/(m K), as a mean over directions. That and the figures below may be far off, and count as no values. In our tests, crystals that were too anharmonic mostly came out at 0.4 to 0.9 times their measured conductivities, but CuI at 4 times. The force constants were fitted to the forces in 142 randomly displaced supercells, with Born charges found by perturbation theory with r²SCAN.", "By direction, the solution came to 3.13 W/(m K) along a, 1.35 along b and 2.28 along c, and its principal values are 1.35, 2.26 and 3.24. The lowest lies along b. The lowest isn't settled, since much of it is tunnelling between modes, which this method overestimates across weakly bound layers or chains. The middle principal value, 2.26, may be too high, since 88% of it is tunnelling between modes, which this method overestimates across weakly bound chains or molecules.", "The heat capacity is 3.14 MJ/(m³ K). In displacements as large as classical thermal motion's, the cubic forces are 18% of the harmonic ones. The strongest bonds set that figure, which says little of a loosely held atom. Over all the modes, most of which carry little heat, the phonons' widths are on average 30.2% of their frequencies, and would be 4.8% without four-phonon scattering. Four-phonon collisions make 56% of the scattering of those that carry the heat.", "Half of the heat is carried by phonons below 173 cm⁻¹, and nine tenths below 686, in a spectrum that reaches 3179 and whose widest gap runs from 1712 to 2431. Half is carried by free paths of over 0.34 nm, in modes that hold 2.4% of the heat capacity. Half is carried by phonons that are faster than 2.1 km/s, and half by those that live longer than 0.18 ps. These medians follow whichever modes still carry the heat, so more scattering can raise them.", "By frequency, in steps of 100 cm⁻¹ from zero, the shares of the heat are 42, 12, 26, 6, 1, 1, 2, 3, 0 and 2%, with 4% above 1000. By branch, counted from the lowest at each wavevector, the first 6 carry 12, 11, 5, 13, 1 and 0%, and the other 90 together 57%.", "These are the 8 modes with the largest shares of the heat on this mesh of 175 wavevectors, each with its number of equivalent wavevectors, its frequency, speed and lifetime, and their joint share: branch 4 at q = (0, 0, 1/5), ×2, 70 cm⁻¹, 6.5 km/s, 0.78 ps, 7.9%; branch 2 at q = (1/7, 0, 0), ×2, 25 cm⁻¹, 3.5 km/s, 1.8 ps, 5.5%; branch 1 at q = (0, 0, 1/5), ×2, 25 cm⁻¹, 2.9 km/s, 2.6 ps, 5.2%; branch 3 at q = (0, 1/5, 0), ×2, 36 cm⁻¹, 2.6 km/s, 1.3 ps, 2.4%; branch 4 at q = (0, 1/5, 1/5), ×4, 75 cm⁻¹, 4.2 km/s, 0.23 ps, 1.8%; branch 1 at q = (1/7, 1/5, 0), ×4, 27 cm⁻¹, 2.0 km/s, 0.88 ps, 1.6%; branch 1 at q = (0, 1/5, 0), ×2, 20 cm⁻¹, 2.1 km/s, 1.1 ps, 1.4%; branch 2 at q = (0, 1/5, 0), ×2, 30 cm⁻¹, 3.0 km/s, 0.51 ps, 1.2%. The modes nearest Γ also stand for the longer waves that the mesh misses, so their shares, and those of the lowest frequencies, depend on the mesh. The four-phonon rates are sampled at random, so the lifetime and share of a mode that is scattered mostly that way can be far off.", "It would be 19% higher without four-phonon scattering, the same with one isotope of each element, and the same by relaxation times, which treat every collision as resisting the flow. Tunnelling between modes gives 94% of it, or 2.2 W/(m K), which is left out of the shares of the heat above. In grains of 100 nm, whose walls scatter every phonon, it is 2.28 W/(m K), or 100% as much. That includes 2.2 W/(m K) of tunnelling, which was calculated again with the walls' scattering added to the modes' widths. Of the heat in those grains, tunnelling aside, half is carried below 178 cm⁻¹ and nine tenths below 688, and the lowest three branches carry 27%. Tunnelling isn't calculated again for the mean values without four-phonon scattering and with one isotope of each element, but is held at 2.2 W/(m K).", "By the fitted force constants, the lowest optical mode at Γ is 48 cm⁻¹, with 76% of its kinetic energy on O (60% on O4) and 20% on C; and the lowest mode of the waves that double the cell, at q = (0, 1/2, 0), is 47 cm⁻¹, with 59% of its kinetic energy on O (29% on O4 and 11% on O3) and 29% on C (10% on C4). A mode can be low because its atoms are heavy, so these shares needn't show which atom is held most loosely.", "At 600 K its phonons are strongly damped. Heat then also shifts their frequencies, which is left out, and can change the value by a third or more. The widths and the four-phonon share may be too high, and the conductivity too low, since the crystal has stiff bonds, with phonons up to 3179 cm⁻¹, and where such bonds swing, as in a molecular ion, this method can overstate four-phonon scattering. Hydrogen's zero-point motion is large, and its effect on the force constants is left out. In our test, r²SCAN gave LiH 1.5 times its measured conductivity, and NaH 3 times a pressed pellet's.", "A separate calculation of its harmonic spectrum, by frozen waves, found no imaginary mode at its own wavevectors."]}, "run_times": {"this_property": ["Drawing of randomly displaced supercells: 8 s on 4 vCPUs (Intel Xeon).", "r²SCAN+rVV10 single point, 146 runs: from 5 s (96 atoms, 4 k-points) to 31 s (160 atoms, 4 k-points) on 16 vCPUs, summing to 32 min.", "r²SCAN DFPT permittivity and Born charges with their ground state (32 atoms, 36 k-points, further k-points of its own for the field's response): 16 s on 16 vCPUs (Intel Xeon).", "phono3py and FourPhonon, phonon Boltzmann transport with three-phonon scattering and randomly sampled four-phonon processes, after a fit of force constants to given forces (32 atoms, 175 three-phonon q-points): 30 min on 32 vCPUs (AMD EPYC).", "Together these used 25 vCPU-hours."]}}